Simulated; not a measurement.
{"title": "On bare wurtzite ZnO(10-10), SOCl₂ hands one Cl to one Zn atom, while the rest of it bonds to an O atom", "sort": "barrier of a ligand's transfer to an oxide", "process": "A model of a step in thermal atomic layer etching. Materials and reagents are varied systematically, so this pair needn't be a known or workable etch.", "equation": "O* + SOCl₂ → O–SOCl* + Cl*", "notation": "A star marks what is bound to the surface. Each gas is the one written molecule, though some would condense or form dimers, as those of Al and Ga do strongly.", "surface": "bare wurtzite ZnO(10-10). The reacting atom is one of the top Zn atoms, chosen for its low coordination. It starts with 3 O as neighbours. Only paths that hand the ligand to that atom were searched.", "series": [{"series": "On oxides, SOCl₂ hands one Cl to a metal atom, while the rest of it bonds to an O atom", "what_changes": "the surface", "here": "bare wurtzite ZnO(10-10)"}, {"series": "On bare wurtzite ZnO(10-10), a reagent hands one Cl to one Zn atom, while the rest of it bonds to an O atom", "what_changes": "the reagent", "here": "SOCl₂"}], "method": {"slab": "The slab was cut from the bulk crystal, with 4 bilayers, of which the lowest 2 are held. Its back is bare and relaxed. For this record DFT relaxed all but the 64 held atoms of the slab's 128 (Zn₆₄O₆₄), in a periodic cell of 12.23 by 12.23 Å at 116° (1.34 nm²) that is 27.5 Å high.", "dft": "Plane-wave PAW DFT, with a cutoff of 540 eV (around which the plane waves fade out), the Γ point alone, Gaussian smearing of 0.02 eV and a dipole correction. Each gas is one molecule in a box, at the same cutoff. Structures were converged on r²SCAN+rVV10's own forces, to 0.03 eV/Å unless a doubt says otherwise, by our optimiser, in which a learned potential only chooses the next point. Each energy is then a single point with a search for lower electronic states, magnetic ones included. The values in HSE06-D3(BJ), rev-vdW-DF2 and RPBE are such single points on r²SCAN+rVV10's structures, and not those methods' own minima or saddles. RPBE has no dispersion term, so can put a state that dispersion binds, as it does a large adsorbed molecule, far too high.", "search": "Paths were searched with the potential PET-MAD (PET-MAD-S 1.6, learned from r²SCAN without spin), with D3(BJ) added. From 16 choices of reacting atoms it relaxed 224 poses with the bonds half made, tried to climb from 37 of them to saddles, and drove the bonds from 20 other starts, and found 17 paths, repeats included. The choices were of these sorts: S goes to a bridging O of the same Zn atom; S goes to a bridging O that isn't bonded to that Zn atom. 4 of the lowest paths were then tried in DFT. The record gives one that runs downhill from the gas if there is one, and otherwise the lowest, preferring those without side reactions. A lower path, or another reaction altogether, may exist. The chosen path began with the reagent's centre already on the anion, so DFT also sought the way there, by drawing that bond apart.", "zero_point_terms": "They are harmonic, from the vibrations of 10 atoms at and around the reacting bonds, with all the others held.", "warnings": "The optimiser's points go through the program's interface for dynamics, which can warn of a trajectory's energy whenever the search jumps to an unrelated structure. A real change of electronic state at a given structure shows against its single point, and is then listed as a doubt."}, "known_errors": ["This sort of step hasn't been checked against measurements on surfaces.", "A search with twice the effort and another seed led DFT to a highest saddle or a product over 0.1 eV lower in 8 of 28 repeated cases (by up to 1.19 eV), and to another sort of outcome in 3. On bare oxides alone, it found a lower one in 4 of 7. A finer k-mesh changed 14 cases' energies by 0.003 eV on average (0.4% of their mean size), and by at most 0.01.", "Molecules and crystals passed our check of the changes between like cases, against measured or tabulated enthalpies, which include the vibrations that these energies lack. r²SCAN+rVV10's mean errors, with their shares of the enthalpies' mean size, were 0.17 eV (5%) for 19 sublimations of halides, 0.10 eV (9%) for 13 gaseous dimers and adducts, 0.31 eV (33%) for 9 gas reactions that each exchange two to four F for Cl (half of it from InF₃ alone) and 0.33 eV (35%) for 4 reactions that form gaseous acetylacetonates. In the first two groups its values mostly lie above the enthalpies. On r²SCAN+rVV10's structures the four shares were 4, 8, 50 and 52% in HSE06-D3(BJ); 11, 10, 39 and 46% in rev-vdW-DF2; 43, 42, 41 and 53% in RPBE; 4, 5, 35 and 24% in ωB97M-V.", "Energies are electronic ones, extrapolated to no smearing, with no zero-point, thermal or entropy terms and no spin–orbit coupling. They hold for this slab and coverage, and the slab's size wasn't varied for this case.", "Products in which the halogen has also taken the site of one of the surface's O weren't sought, so the series leave out the few that turned up. "], "reacting_bonds": {"site_and_mechanism": "S goes to a bridging O of the same Zn atom", "bonds_to_form": ["Cl132–Zn115", "S129–O123"], "bonds_to_break": ["S129–Cl132"], "bonds_free_to_break_or_stay": ["O123–Zn115"]}, "outcome": "No barrier was found along this path. DFT followed it downhill to the reacted state. It starts 1.06 eV below the reactants apart, with the gas's nearest atom 1.9 Å from one of the surface's. That took a rough scan of the bonds' lengths out of a shallow minimum, which rose by no more than 0.01 eV.", "values": [{"quantity": "barrier from the path's start to its end", "definition": "No saddle was found, in r²SCAN+rVV10. The other methods didn't test that.", "eV": {"r²SCAN+rVV10": 0.0}}, {"quantity": "adsorption energy", "definition": "The energy of the path's start less that of the reactants apart. It's negative where the gas binds. That state is a chemically bound adduct, with S129–O123 formed. Only places near the reacting sites were searched.", "eV": {"r²SCAN+rVV10": -1.06, "HSE06-D3(BJ)": -0.98, "rev-vdW-DF2": -0.88, "RPBE": 0.02}, "agreement": "The slab's 3 methods with dispersion agree on the sign, and span 0.18 eV, or 17% of r²SCAN+rVV10's value.", "zero_point_term_to_add_eV": {"r²SCAN+rVV10": 0.01}}, {"quantity": "reaction energy", "definition": "The energy of the path's end less that of the reactants apart. It's negative where the step releases energy. The product is the minimum in which this path ends, and may not be the lowest.", "eV": {"r²SCAN+rVV10": -3.0, "HSE06-D3(BJ)": -3.14, "rev-vdW-DF2": -2.55, "RPBE": -1.69}, "agreement": "The slab's 3 methods with dispersion agree on the sign, and span 0.59 eV, or 20% of r²SCAN+rVV10's value. RPBE, without dispersion, has the same sign as r²SCAN+rVV10.", "zero_point_term_to_add_eV": {"r²SCAN+rVV10": 0.03}}, {"quantity": "reaction energy to the lowest product found", "definition": "The same equation's energy, to the lowest product of a separate search over sites and conformers, which a learned potential proposed and DFT relaxed. No path to that product was calculated. This case's series take this value. Its route or site: S goes to a bridging O of the same Zn atom. In it Zn115 is bonded to O107, O110, O128 and Cl131; O123 is bonded to S129, Zn99 and Zn102; S129 is bonded to O130, O123 and Cl132; Cl131 is bonded to Zn115 and Zn118.", "eV": {"r²SCAN+rVV10": -3.11, "HSE06-D3(BJ)": -3.2, "rev-vdW-DF2": -2.68, "RPBE": -1.84}, "agreement": "The slab's 3 methods with dispersion agree on the sign, and span 0.52 eV, or 17% of r²SCAN+rVV10's value. RPBE, without dispersion, has the same sign as r²SCAN+rVV10."}], "notes": ["The bond S129–O123 is already made at the path's start, so the reagent is chemically bound there. Any barrier on the way into that adduct is unknown.", "DFT also converged a saddle of a proposed path, at -0.93 eV from the reactants apart, which isn't on the path that is given."], "states": {"about": "All of these are r²SCAN+rVV10's, unless a key names another method. An atom's number is its place in the cell, and a bonded neighbour is any atom within about 1.3 times the sum of the covalent radii, which at a saddle can be a mere contact. Energies count from the surface before the step, with any arriving gas far away. A slab's gap and edges are those of the whole thin slab at its k-points, surface states and underside included, so they aren't the material's own. Where a molecule has no bound empty level, its LUMO is a state of its box. The dipole is the whole cell's, and is positive where its positive end is on top.", "in_order": [{"state": "the surface before the step", "is": "a minimum", "lengths_Å": {"O123–Zn115": 1.84}, "bonded_neighbours_Å": {"Zn115": "O123 1.84, O107 1.91, O110 1.91", "O123": "Zn115 1.84, Zn99 1.91, Zn102 1.91"}, "bader_charges_e": {"Zn115": 1.25, "O123": -1.24}, "gap_eV": {"r²SCAN+rVV10": 1.26, "HSE06-D3(BJ)": 2.55}, "band_edges_from_the_vacuum_eV": {"r²SCAN+rVV10": {"highest_filled": -5.9, "lowest_empty": -4.64}, "HSE06-D3(BJ)": {"highest_filled": -6.71, "lowest_empty": -4.16}}, "dipole_e_Å": -0.02}, {"state": "the arriving gas", "is": "a molecule of SOCl₂", "lengths_Å": {"S129–Cl132": 2.09}, "bonded_neighbours_Å": {"S129": "O130 1.44, Cl131 2.09, Cl132 2.09", "Cl132": "S129 2.09"}, "bader_charges_e": {"S129": 1.76, "Cl132": -0.27}, "homo_lumo_gap_eV": {"r²SCAN+rVV10": 4.44, "HSE06-D3(BJ)": 5.38}}, {"state": "the path's start", "is": "a minimum", "energy_eV": -1.06, "lengths_Å": {"Cl132–Zn115": 2.35, "S129–O123": 1.95, "S129–Cl132": 2.38, "O123–Zn115": 1.99}, "bonded_neighbours_Å": {"Zn115": "O107 1.92, O110 1.93, O123 1.99, Cl132 2.35", "O123": "S129 1.95, Zn102 1.98, Zn99 1.98, Zn115 1.99", "S129": "O130 1.47, O123 1.95, Cl131 2.19, Cl132 2.38", "Cl132": "Zn115 2.35, S129 2.38"}, "bader_charges_e": {"Zn115": 1.28, "O123": -1.16, "S129": 1.76, "Cl132": -0.37, "sum over the atoms from the gas": -0.22}, "gap_eV": {"r²SCAN+rVV10": 1.18, "HSE06-D3(BJ)": 2.35}, "dipole_e_Å": -0.42, "other_bonds_since_the_reactants": "Zn114–O130 formed"}, {"state": "the path's end", "is": "a minimum", "energy_eV": -3.0, "lengths_Å": {"Cl132–Zn115": 2.27, "S129–O123": 1.55, "S129–Cl132": 3.34, "O123–Zn115": 2.9}, "bonded_neighbours_Å": {"Zn115": "O107 1.95, O110 1.97, O128 2.17, Cl132 2.27", "O123": "S129 1.55, Zn99 2.10, Zn102 2.14", "S129": "O130 1.49, O123 1.55, Cl131 2.12", "Cl132": "Zn115 2.27, Zn118 2.45"}, "bader_charges_e": {"Zn115": 1.29, "O123": -1.34, "S129": 2.22, "Cl132": -0.6, "sum over the atoms from the gas": -0.02}, "gap_eV": {"r²SCAN+rVV10": 1.31, "HSE06-D3(BJ)": 2.61}, "dipole_e_Å": -0.25, "other_bonds_since_the_reactants": "Zn114–O130, Zn115–O128 and Zn118–Cl132 formed"}]}, "structures": {"about": "Positions in Å of the reacting groups and the atoms that hold them, with the vacuum along +z. The minima and saddles are r²SCAN+rVV10's. The slab is periodic in its plane, so two bonded atoms may be printed a cell apart.", "the path's start": "Zn99 -1.00 8.26 14.43; Zn102 -2.78 5.38 14.31; O107 -3.75 9.92 14.35; O110 -5.43 7.21 14.39; Zn114 0.37 5.50 15.22; Zn115 -4.03 8.23 15.24; Zn118 -5.67 5.41 14.99; O123 -2.40 7.10 15.21; O128 -6.78 9.91 15.31; S129 -2.17 6.42 17.02; O130 -0.70 6.43 16.88; Cl131 -2.16 6.05 19.18; Cl132 -3.36 8.43 17.49", "the path's end": "Zn99 -0.99 8.30 14.41; Zn102 -2.82 5.35 14.29; O107 -3.78 9.87 14.49; O110 -5.51 7.19 14.21; Zn114 0.39 5.45 15.27; Zn115 -4.84 8.55 15.46; Zn118 -5.63 5.57 15.33; O123 -2.34 7.08 15.46; O128 -6.62 9.78 15.19; S129 -2.05 6.59 16.90; O130 -0.67 6.05 16.91; Cl131 -1.88 8.46 17.89; Cl132 -5.33 7.15 17.18"}, "doubts": ["Some of these results are doubtful; see the notes after them."], "notes_on_the_results": {"doubts": ["The scan of the way into the adduct rose to about the highest given state's energy or above, and the way in from beyond its end wasn't calculated. So a higher saddle further out isn't ruled out."]}, "run_times": ["search for a molecule's low forms with the learned potential OrbMol-v2 (4 atoms): 10 s on 8 vCPUs (AMD EPYC).", "search for the step's paths with the learned potential PET-MAD and D3(BJ) (132 atoms): 6,698 s on 16 vCPUs (AMD EPYC).", "r²SCAN+rVV10 relaxation, with the learned potential PET-MAD choosing the steps, 9 runs (128 to 132 atoms): 45 to 287 s each on 16 vCPUs (AMD EPYC, Intel Xeon).", "r²SCAN+rVV10 single point, with a search for lower electronic states, 11 runs (128 to 132 atoms): 78 to 250 s each on 16 vCPUs (AMD EPYC, Intel Xeon).", "r²SCAN+rVV10 relaxation of a molecule in the DFT code, with the learned potential PET-MAD choosing the steps (4 atoms): 15 s on 8 vCPUs (AMD EPYC).", "r²SCAN+rVV10 single point of a molecule in the DFT code, with a search for lower electronic states (4 atoms): 20 s on 8 vCPUs (AMD EPYC).", "r²SCAN+rVV10 search for saddles and their ends in the DFT code, with the learned potential PET-MAD choosing the steps, 2 runs (132 atoms): 869 to 2,906 s each on 16 vCPUs (AMD EPYC).", "search for the lowest product with the learned potential PET-MAD and D3(BJ) (132 atoms): 365 s on 16 vCPUs (Intel Xeon).", "rev-vdW-DF2 single point, with a search for lower electronic states, 2 runs (128 to 132 atoms): 44 to 66 s each on 16 vCPUs (AMD EPYC).", "RPBE single point, with a search for lower electronic states, 2 runs (128 to 132 atoms): 46 to 157 s each on 16 vCPUs (AMD EPYC, Intel Xeon).", "HSE06-D3(BJ) single point, with a search for lower electronic states (132 atoms): 269 s on 16 vCPUs (AMD EPYC).", "ωB97M-V single point, with a search for lower electronic states (132 atoms): 807 s on 16 vCPUs (AMD EPYC).", "rev-vdW-DF2 single point of a molecule in the DFT code, with a search for lower electronic states (4 atoms): 13 s on 8 vCPUs (AMD EPYC).", "RPBE single point of a molecule in the DFT code, with a search for lower electronic states (4 atoms): 8 s on 8 vCPUs (AMD EPYC).", "HSE06-D3(BJ) single point of a molecule in the DFT code, with a search for lower electronic states (4 atoms): 15 s on 8 vCPUs (AMD EPYC).", "HSE06-D3(BJ) single point, with a search for lower electronic states (128 atoms): 14 s on one H100.", "rev-vdW-DF2 single points on 2 structures in the DFT code, with a search for lower electronic states (132 atoms): 143 s on 16 vCPUs (AMD EPYC).", "RPBE single points on 2 structures in the DFT code, with a search for lower electronic states (132 atoms): 78 s on 16 vCPUs (AMD EPYC).", "HSE06-D3(BJ) single points on 2 structures in the DFT code, with a search for lower electronic states (132 atoms): 36 s on one H200.", "r²SCAN+rVV10 force constants by finite differences in the DFT code, 3 runs (128 to 132 atoms): 401 to 857 s each on 16 vCPUs (AMD EPYC, Intel Xeon).", "r²SCAN+rVV10 force constants by finite differences in the DFT code (4 atoms): 59 s on 8 vCPUs (AMD EPYC)."]}